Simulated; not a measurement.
{"what": "the O 1s, Zr 3d and Ti 2p XPS lines at a defect", "defect": "interstitial O", "place": "1.4 Å from the electrode's outer plane at interface 1", "stack": "orthorhombic Hf₀.₅Zr₀.₅O₂ between TiN(111) electrodes", "series": ["XPS lines: Interstitial O, in a stack of orthorhombic Hf₀.₅Zr₀.₅O₂ between TiN(111) electrodes, by its depth", "XPS lines: Interstitial O at the interface, for orthorhombic Hf₀.₅Zr₀.₅O₂ between electrodes, by the electrode", "XPS lines: Interstitials at interface 1, in a stack of orthorhombic Hf₀.₅Zr₀.₅O₂ between TiN(111) electrodes, by the element"], "model": "The clean cell has 356 atoms and an area of 160 Å², with sides of 15.2 and 10.5 Å. It repeats the electrode and the oxide with no vacuum, so it's a shorted capacitor with two interfaces, whose outer planes of metal are 17.9 Å apart. The electrode is 7 atomic planes of rock-salt TiN(111), ending in Ti. It's strained by +1.6% and +1.3% in the plane, to fit the oxide, which has r²SCAN's lattice. The oxide has its exact formula, with no further oxygen for the electrode. Its interior is polarised across the layers, from interface 2 towards interface 1, and its planes of Hf and Zr alternate. From interface 1 to 2, its planes of 12 cations have 12, 24, 24, 24, 24, 24 and 12 O atoms before, between and after them. The learned potential PET-MAD annealed its faces from 2200 K, with springs that kept the electrode whole and the layers from mixing. r²SCAN took the lowest of 3 such stacks, tried 28 local disturbances on it (none of the last round lowered it by over 0.06 eV), and relaxed its atoms and period. It is one model, and a real interface has many structures.", "method": "XPS binding energies by ΔSCF in VASP 6.6.1, with plane waves to 420 eV and PAW potentials, in the meta-GGA r²SCAN, the meta-GGA LAK and the GGA PBEsol, each self-consistent. A binding energy is the total energy with one core electron taken from one atom, less the ground state's, with the atoms held. The valence electrons relax about the hole. The hole is spherical and has no spin, and the other core electrons are frozen, so there are no multiplets, spin–orbit splittings, satellites or widths. The structures were relaxed beforehand in our DFT code's r²SCAN. The runs have the one k-point (¼, ¼, 0), 0.2 eV of Gaussian smearing and no spin. The electron goes to the Fermi level, so the cell stays neutral. The hole's periodic images are removed by this study's own model of a Gaussian charge between grounded plates, with the oxide's calculated optical permittivity. The metal's electrons screen the hole, partly on its own atom, whose gain is counted in the bands within about 1 eV of the Fermi level. Holes are made only in the metal and within about 5.5 Å of it, since in so small a cell a further one and its images can pull the oxide's conduction band down to the Fermi level. The defect has the lowest form that a search found near its site, from starts that were built by rule or proposed by learned potentials. It's named as it was built, and its bonds show what it became. Only a few of the added and near atoms have a hole. Most near ones were picked for a bond to an added atom or for the largest change of their potential in our DFT code, so they aren't typical. The Fermi level sets its charge. Its own images are removed by that model too, with the static permittivity and a charge that is fitted to the far atoms' levels. The PAW files are Hf_sv_GW, N, O, Ti_sv and Zr_sv. Where mixing didn't settle, a run went on by direct minimisation, and any error from FEXCP is that first try's.", "known_errors": "Against measurements, this study's HSE06 values (r²SCAN's at metals) were off on average by 0.32 eV (28.4%) in 55 shifts of atoms at interfaces or defects (with the right sign in 50 of the 51 of 0.3 eV or more), 0.33 eV (12.1%) in 16 shifts between layers (with the right sign in 16 of the 16 of 0.3 eV or more) and 0.42 eV (42% of a typical shift of 1 eV) in 38 lines counted from another element's or from a metal's Fermi level. Our marks are 25% with nine right signs in ten for each of the first two groups, and 0.5 eV for the third. By those, the first misses. Without GeO₂'s values, whose miss led us to change Ge's PAW file, the first group was 0.29 eV (26.6%) off, and the first misses. 49 more measured values have no calculated one. A measured peak's assignment to a bonding is itself often inferred, and some were measured on another shell, as Ga's and Ge's 3d. Of the shifts in the first two groups, O's 12 were 0.50 eV (32.1%) off. As a test of the frozen core, HSE06's shifts between gas molecules were set against all-electron ΔSCF in PySCF: O 1s was, on average over 15 shifts, 0.02 eV (1%) off; Zr 3d was, in one shift, 0.09 eV (4%) too large; Ti 2p was, in one shift, 0.29 eV (7%) too large. The oxide's binding energies include this model's interface dipole, and are probably too high: against 18 measurements, such stacks' barriers for electrons in our DFT code's HSE06 were 0.8 eV off on average (25%) with oxidised interfaces and 1.3 eV (42%) with stoichiometric ones, mostly too low. In r²SCAN, in two stacks on Ru, a 4 × 4 mesh of k-points lowered the metal's line by 0.12 to 0.13 eV, which can be most of a metal atom's shift, and six of the oxide's by up to 0.06 eV (6% of a shift of 1 eV). In four stacks, twice the area moved eight of the oxide's lines by −0.07 to +0.12 eV. It raised most those whose hole draws part of an electron into the oxide, as happens where the barrier is low. ", "notes": ["No value is given where the hole and its periodic images pull an empty level of the oxide down to the Fermi level, and so draw electrons from the metal, which sudden photoemission need not do. That is so in r²SCAN, LAK and PBEsol for Zr302 in the clean stack, Zr298 in the clean stack, Zr308 in the clean stack, O173 in the clean stack, O178 in the clean stack and O178 with the defect.", "A hole within 3.5 Å of the metal can take much of an electron from it. Its value is then that of this well-screened state, which lies up to about 1 eV under the poorly screened one, may hold only part of the line's intensity, and doesn't count in a mean line. That is so in r²SCAN, LAK and PBEsol for Zr154 in the clean stack, and in r²SCAN and PBEsol for Zr154 with the defect.", "With spin, our DFT code's r²SCAN gives some of the clean stack's atoms moments of up to 0.3 μB, which these runs lack."], "conventions": "A shift is positive where the binding energy is higher, and counts from a layer's mean line in the clean stack: O 1s and Zr 3d from that of the orthorhombic Hf₀.₅Zr₀.₅O₂ and Ti 2p from that of the electrode. A mean line is that of the layer's regular inner atoms, with their mean initial state and the mean screening of up to three of them. In the oxide they are those 3 to 5.5 Å from the metal, which screens them more than it would a thick film, and so unevenly that this zero is uncertain by a few tenths of an eV. A shift's initial-state part is that of the core's Kohn–Sham level in the ground state, and its final-state part is the rest, which comes from how the hole is screened. Each binding energy is calculated as a difference from the same line in a gas, and put on an absolute scale by the measured O 1s at 539.9 eV in H₂O (as given in Huang, J. Chem. Theory Comput., 20, 7990, 2024) and Ti 2p₃/₂ at 465.4 eV in TiCl₄ (as given in Kahk, Faraday Discuss., 236, 364, 2022). A shift uses no measured value. Bader charges are our DFT code's, in r²SCAN, without the hole. Atoms keep their numbers in the clean stack. A depth counts from the plane that divides two layers, which an interface's own atoms can lie on either side of. Added atoms follow the last. A change is an atom's binding energy with the defect, less its own in the clean stack. Places in Å count from the defect's centre, with z across the layers.", "mean_lines_of_the_clean_stack": [{"line": "Ti 2p", "layer": "electrode", "inner_atoms": 40, "of_which_a_hole_counts_in_the_mean": 1, "shift_eV": "the zero", "Ti 2p₃/₂ binding energy from the Fermi level, eV": {"r²SCAN": 455.11, "LAK": 454.98, "PBEsol": 455.56}, "standard_deviation_of_their_initial_state_shifts_in_PBEsol_eV": 0.06}, {"line": "Zr 3d", "layer": "orthorhombic Hf₀.₅Zr₀.₅O₂", "inner_atoms": 12, "of_which_a_hole_counts_in_the_mean": 0, "shift_eV": "the zero", "standard_deviation_of_their_initial_state_shifts_in_PBEsol_eV": 0.06}, {"line": "O 1s", "layer": "orthorhombic Hf₀.₅Zr₀.₅O₂", "inner_atoms": 48, "of_which_a_hole_counts_in_the_mean": 2, "shift_eV": "the zero", "O 1s binding energy from the Fermi level, eV": {"r²SCAN": 531.57, "LAK": 531.51, "PBEsol": 531.63}, "standard_deviation_of_their_initial_state_shifts_in_PBEsol_eV": 0.22, "part of the line that is screening by the other layers, in the continuum model, eV": -0.34}], "the_same_atoms_in_the_clean_stack": [{"atom": "Zr154", "place": "2.5 Å into the orthorhombic Hf₀.₅Zr₀.₅O₂ from the electrode's outer plane at interface 1", "bonds_angstrom": {"O165": 2.194, "O150": 2.217, "O178": 2.229, "O168": 2.305, "Ti126": 2.973}, "bader_charge": 1.2, "Zr 3d binding energy from the Fermi level, less that of gaseous ZrF₄ from the vacuum, eV": {"r²SCAN": -11.39, "LAK": -11.38, "PBEsol": -11.07}, "its_gain_of_electrons_with_the_hole_in_r²SCAN": 0.85}, {"atom": "Ti126", "place": "in the electrode's outer plane at interface 1", "bonds_angstrom": {"N106": 2.072, "N109": 2.086, "O141": 2.126, "N105": 2.136, "Zr154": 2.973}, "bader_charge": 1.21, "Ti 2p shift, eV": {"r²SCAN": -0.59, "LAK": -0.57, "PBEsol": -0.61}, "parts_of_PBEsol's_shift_eV": {"initial_state": -0.64, "final_state": 0.03}, "Ti 2p₃/₂ binding energy from the Fermi level, eV": {"r²SCAN": 454.52, "LAK": 454.42, "PBEsol": 454.95}}, {"atom": "O178", "place": "4.2 Å into the orthorhombic Hf₀.₅Zr₀.₅O₂ from the electrode's outer plane at interface 1", "bonds_angstrom": {"Hf191": 2.048, "Hf190": 2.18, "Zr154": 2.229, "Zr155": 2.273}, "bader_charge": -1.42}], "with_the_defect": [{"place": "1.4 Å outside the electrode's outer plane at interface 1", "new_bonds_angstrom": {"Ti125–O357": 2.2, "Ti126–O357": 2.27, "Ti129–O357": 2.22, "Zr153–O357": 2.22, "Zr154–O357": 2.34}, "atoms_with_a_hole": [{"atom": "O357", "which": "added", "place": "1.4 Å outside the electrode's outer plane at interface 1", "bonds_angstrom": {"Ti125": 2.204, "Ti129": 2.215, "Zr153": 2.225, "Ti126": 2.269, "Zr154": 2.342}, "bader_charge": -1.45, "O 1s shift, eV": {"r²SCAN": -0.18, "LAK": -0.18, "PBEsol": -0.15}, "parts_of_PBEsol's_shift_eV": {"initial_state": 0.44, "final_state": -0.59}, "O 1s binding energy from the Fermi level, eV": {"r²SCAN": 531.38, "LAK": 531.32, "PBEsol": 531.48}}, {"atom": "Zr154", "which": "bonded to the added O", "place": "2.5 Å into the orthorhombic Hf₀.₅Zr₀.₅O₂ from the electrode's outer plane at interface 1", "bonds_angstrom": {"O165": 2.17, "O178": 2.187, "O150": 2.223, "O168": 2.32, "O357": 2.342}, "bader_charge": 1.5, "Zr 3d binding energy from the Fermi level, less that of gaseous ZrF₄ from the vacuum, eV": {"r²SCAN": -11.06, "LAK": -11.06, "PBEsol": -10.77}, "its_gain_of_electrons_with_the_hole_in_r²SCAN": 0.63, "change_eV": {"r²SCAN": 0.33, "LAK": 0.32, "PBEsol": 0.3}, "parts_of_PBEsol's_change_eV": {"initial_state": 0.27, "final_state": 0.03}}, {"atom": "Ti126", "which": "bonded to the added O", "place": "in the electrode's outer plane at interface 1", "bonds_angstrom": {"N106": 2.094, "N109": 2.094, "O141": 2.111, "N105": 2.126, "O357": 2.269}, "bader_charge": 1.4, "Ti 2p shift, eV": {"r²SCAN": -0.39, "LAK": -0.38, "PBEsol": -0.38}, "parts_of_PBEsol's_shift_eV": {"initial_state": -0.38, "final_state": 0.0}, "Ti 2p₃/₂ binding energy from the Fermi level, eV": {"r²SCAN": 454.73, "LAK": 454.61, "PBEsol": 455.18}, "change_eV": {"r²SCAN": 0.2, "LAK": 0.19, "PBEsol": 0.22}, "parts_of_PBEsol's_change_eV": {"initial_state": 0.26, "final_state": -0.04}}, {"atom": "O178", "which": "3.3 Å from the defect's centre", "place": "4.1 Å into the orthorhombic Hf₀.₅Zr₀.₅O₂ from the electrode's outer plane at interface 1", "bonds_angstrom": {"Hf191": 2.056, "Zr154": 2.187, "Hf190": 2.239, "Zr155": 2.252}, "bader_charge": -1.41}], "near_atoms_angstrom": {"O357": [0.0, 0.0, 0.0], "Ti125": [-1.55, -0.9, -1.28], "Ti129": [1.48, -0.76, -1.47], "Zr153": [0.61, -1.71, 1.29], "Ti126": [-0.02, 1.82, -1.35], "Zr154": [-1.57, 1.37, 1.07], "O142": [2.96, 0.14, -0.32], "O143": [1.59, -2.51, -0.31], "O150": [-3.01, 0.16, -0.13], "N108": [-0.07, -1.7, -2.49], "N105": [-1.59, 0.93, -2.46], "N109": [1.46, 0.98, -2.57], "O141": [1.58, 2.73, -0.32], "O177": [0.14, -0.74, 3.13], "O172": [2.42, -0.31, 2.24], "O178": [-0.22, 1.99, 2.67], "O168": [-2.46, -0.21, 2.52]}, "PBEsol's initial-state changes of the near atoms' lines, with no hole, eV": {"Ti125 2p": 0.25, "Ti129 2p": 0.25, "Zr153 3d": 0.11, "Ti126 2p": 0.26, "Zr154 3d": 0.27, "O142 1s": -0.06, "O143 1s": -0.03, "O150 1s": -0.1, "N108 1s": 0.03, "N105 1s": 0.0, "N109 1s": 0.05, "O141 1s": 0.04, "O177 1s": -0.03, "O172 1s": -0.03, "O178 1s": 0.09, "O168 1s": -0.01}}], "agreement_of_the_functionals_on_the_changes": {"margin": 0.1, "all methods": {"on_each_atom's_sign": {"agree": 2, "disagree": 0}, "on_each_pair's_order": {"agree": 0, "disagree": 0, "too_close_to_tell": 1}}, "LAK against r²SCAN": {"on_each_atom's_sign": {"agree": 2, "disagree": 0}, "on_each_pair's_order": {"agree": 1, "disagree": 0}, "mean_difference": -0.01, "mean_absolute_difference_as_percent_of_the_mean_size": 3.8, "mean_absolute_difference_in_changes_between_atoms_as_percent_of_their_mean_size": 0.0}, "PBEsol against r²SCAN": {"on_each_atom's_sign": {"agree": 2, "disagree": 0}, "on_each_pair's_order": {"agree": 0, "disagree": 0, "too_close_to_tell": 1}, "mean_difference": -0.005, "mean_absolute_difference_as_percent_of_the_mean_size": 9.4, "mean_absolute_difference_in_changes_between_atoms_as_percent_of_their_mean_size": 38.5}}, "median minutes for one hole on 32 CPUs, with each functional starting from the last one's orbitals": {"PBEsol": 24.4, "r²SCAN": 21.0, "LAK": 26.5}, "run_times": ["single points of the ground state in VASP, in PBEsol, then r²SCAN, then LAK, 2 runs (356 to 357 atoms): 4,716 to 5,286 s each on 32 vCPUs (AMD EPYC).", "single points with a core hole in VASP, in PBEsol, then r²SCAN, then LAK, 14 runs (356 to 357 atoms): 2,562 to 8,240 s each on 32 vCPUs (AMD EPYC, Intel Xeon)."]}